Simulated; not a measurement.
{"formula": "BaLa2S4", "space_group": "I-42d", "property": "infrared spectrum", "method": {"name": "r²SCAN+rVV10, from the harmonic vibrations at Γ and the Born charges, with the response to a field in r²SCAN", "program": "dft", "known_error": "In our tests of r²SCAN on 200 measured infrared and Raman lines of 41 crystals, half of the frequencies were within 1.6% and nine in ten within 7%, soft ones worst, but no intensity was compared with a measurement."}, "notes": ["By symmetry, the optical modes are 4A1 + 5B1, seen in Raman spectra alone; 5B2 + 10E, seen in both Raman and infrared spectra; and 5A2, seen in neither.", "Only a few kinds of bond are examined in naming a mode's motion, so it may also stretch others.", "The lines are at their harmonic, transverse frequencies. Stability away from Γ wasn't calculated. Intensities are areas, averaged over directions and for a mole of the formula as it's written. A relative one has the largest as 100, and is null where symmetry forbids the line. Brackets give the direction of the field that is absorbed. Only the main shares of the kinetic energy are given.", "The remaining notes are on the crystal's structure and ground state.", "The gap in r²SCAN+rVV10 is typically 20 to 30% too narrow, by our tests."], "values": {"infrared_active_lines": 15, "strongest_line_cm-1": 151, "its_intensity_km_per_mol": 1205, "total_intensity_km_per_mol": 3602, "highest_polar_longitudinal_frequency_cm-1": 304, "lines": [{"frequency_cm-1": 77, "symmetry": "A1", "relative_intensity": null, "raman_active": true, "kinetic_energy": "La 100%"}, {"frequency_cm-1": 78, "symmetry": "E (⊥ c)", "relative_intensity": 2, "raman_active": true, "kinetic_energy": "La 55%, Ba 39%"}, {"frequency_cm-1": 82, "symmetry": "B2 (∥ c)", "relative_intensity": 0, "raman_active": true, "kinetic_energy": "La 79%, Ba 19%"}, {"frequency_cm-1": 89, "symmetry": "B1", "relative_intensity": null, "raman_active": true, "kinetic_energy": "Ba 55%, La 45%"}, {"frequency_cm-1": 95, "symmetry": "A2", "relative_intensity": null, "raman_active": false, "kinetic_energy": "La 93%"}, {"frequency_cm-1": 96, "symmetry": "E (⊥ c)", "relative_intensity": 3, "raman_active": true, "kinetic_energy": "Ba 46%, La 43%"}, {"frequency_cm-1": 114, "symmetry": "B1", "relative_intensity": null, "raman_active": true, "kinetic_energy": "La 55%, Ba 44%"}, {"frequency_cm-1": 123, "symmetry": "E (⊥ c)", "relative_intensity": 4, "raman_active": true, "kinetic_energy": "Ba 48%, La 39%"}, {"frequency_cm-1": 128, "symmetry": "E (⊥ c)", "relative_intensity": 17, "raman_active": true, "kinetic_energy": "La 60%, S 30%"}, {"frequency_cm-1": 129, "symmetry": "B2 (∥ c)", "relative_intensity": 13, "raman_active": true, "kinetic_energy": "S 43%, Ba 40%, La 16%"}, {"frequency_cm-1": 131, "symmetry": "A2", "relative_intensity": null, "raman_active": false, "kinetic_energy": "La 92%"}, {"frequency_cm-1": 149, "symmetry": "B2 (∥ c)", "relative_intensity": 2, "raman_active": true, "kinetic_energy": "S 56%, La 29%", "motion": "stretches La–S"}, {"frequency_cm-1": 151, "symmetry": "E (⊥ c)", "relative_intensity": 100, "raman_active": true, "kinetic_energy": "S 76%, La 21%", "motion": "stretches La–S"}, {"frequency_cm-1": 172, "symmetry": "A2", "relative_intensity": null, "raman_active": false, "kinetic_energy": "S 89%", "motion": "stretches La–S"}, {"frequency_cm-1": 175, "symmetry": "E (⊥ c)", "relative_intensity": 16, "raman_active": true, "kinetic_energy": "S 76%, La 20%", "motion": "stretches La–S"}, {"frequency_cm-1": 178, "symmetry": "A1", "relative_intensity": null, "raman_active": true, "kinetic_energy": "S 100%", "motion": "stretches La–S"}, {"frequency_cm-1": 187, "symmetry": "E (⊥ c)", "relative_intensity": 44, "raman_active": true, "kinetic_energy": "S 80%, Ba 17%", "motion": "stretches Ba–S"}, {"frequency_cm-1": 195, "symmetry": "B2 (∥ c)", "relative_intensity": 74, "raman_active": true, "kinetic_energy": "S 78%, La 21%", "motion": "stretches La–S"}, {"frequency_cm-1": 200, "symmetry": "A2", "relative_intensity": null, "raman_active": false, "kinetic_energy": "S 97%", "motion": "stretches La–S"}, {"frequency_cm-1": 211, "symmetry": "E (⊥ c)", "relative_intensity": 4, "raman_active": true, "kinetic_energy": "S 89%", "motion": "stretches Ba–S and La–S"}, {"frequency_cm-1": 220, "symmetry": "B1", "relative_intensity": null, "raman_active": true, "kinetic_energy": "S 100%", "motion": "stretches La–S"}, {"frequency_cm-1": 223, "symmetry": "E (⊥ c)", "relative_intensity": 4, "raman_active": true, "kinetic_energy": "S 97%", "motion": "stretches La–S"}, {"frequency_cm-1": 227, "symmetry": "B2 (∥ c)", "relative_intensity": 13, "raman_active": true, "kinetic_energy": "S 96%", "motion": "stretches Ba–S and La–S"}, {"frequency_cm-1": 239, "symmetry": "B1", "relative_intensity": null, "raman_active": true, "kinetic_energy": "S 99%"}, {"frequency_cm-1": 251, "symmetry": "A1", "relative_intensity": null, "raman_active": true, "kinetic_energy": "S 100%"}, {"frequency_cm-1": 262, "symmetry": "A2", "relative_intensity": null, "raman_active": false, "kinetic_energy": "S 99%", "motion": "stretches Ba–S and La–S"}, {"frequency_cm-1": 267, "symmetry": "A1", "relative_intensity": null, "raman_active": true, "kinetic_energy": "S 100%"}, {"frequency_cm-1": 271, "symmetry": "E (⊥ c)", "relative_intensity": 1, "raman_active": true, "kinetic_energy": "S 99%", "motion": "stretches La–S"}, {"frequency_cm-1": 282, "symmetry": "B1", "relative_intensity": null, "raman_active": true, "kinetic_energy": "S 99%"}]}, "structure": {"cell": {"a": 8.939, "c": 8.878}, "sites": [["Ba", "4a", 0, 0, 0], ["La", "8d", 0.3734, 0.25, 0.125], ["S", "16e", 0.0774, 0.1692, 0.3119]], "relaxed_in": "r²SCAN+rVV10", "starting_structure": "a calculated one from the Materials Project"}, "ground_state": {"method": "r²SCAN+rVV10", "program": "dft", "energy_above_hull_meV_per_atom": 0, "magnetic_order": "none"}, "notes_on_the_results": {"notes": ["The Born charges, as means over directions and each element's atoms, are 2.68 for Ba, 4.09 for La and −2.72 for S."]}, "run_times": {"this_property": ["r²SCAN+rVV10 finite-difference Γ-point phonons with their ground state (14 atoms, 45 k-points): 93 s on 16 vCPUs (Intel Xeon).", "r²SCAN DFPT permittivity and Born charges with their ground state (14 atoms, 45 k-points, further k-points of its own for the field's response): 20 s on 16 vCPUs (Intel Xeon).", "Together these used 30 vCPU-minutes."]}}